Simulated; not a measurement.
{"material": "amorphous Ge₁₇Sb₁₁Te₇₂", "nominal_atomic_percent": {"Ge": 17.0, "Sb": 11.0, "Te": 72.0}, "how_its_cells_were_made": "A learned potential (a NEP) cooled 6 melts of about 100 atoms (starting temperature 1200 K) at 0.7 to 2.1 K/ps, under 0.3 GPa, and another, PET-MAD, annealed them. VASP, in r²SCAN+rVV10 without spin, then relaxed each glass's atoms and volume at 0 K. The melts were cooled under a load, which was chosen to bring six trial glasses near their measured densities. So fast a quench leaves more disorder than a real glass has, and the composition may really crystallise or unmix.", "cell": "Number 2 of 4. One cell's values scatter about the glass's.", "atoms_in_the_cell": {"Ge": 17, "Sb": 12, "Te": 73}, "structure": {"method": "A learned potential's quench, last relaxed in r²SCAN+rVV10 by our DFT code.", "cubic_cell_side_angstrom": 15.347, "positions_angstrom": {"Ge": [[5.39, 1.99, 14.42], [3.79, 10.02, 9.27], [13.05, 10.91, 13.19], [13.79, 3.52, 13.95], [3.23, 6.89, 4.36], [5.23, 13.47, 14.77], [12.65, 12.64, 4.24], [7.29, 10.96, 12.99], [7.37, 9.98, 9.39], [5.5, 3.65, 2.6], [14.03, 0.69, 4.84], [7.85, 0.87, 11.51], [1.79, 5.18, 13.46], [14.17, 6.4, 11.29], [2.23, 0.4, 6.25], [12.01, 5.87, 7.03], [11.5, 3.69, 10.45]], "Sb": [[8.68, 3.28, 8.67], [10.73, 8.6, 11.44], [0.8, 12.08, 9.49], [3.84, 9.79, 1.81], [12.82, 0.05, 10.48], [0.72, 13.72, 13.15], [9.96, 12.56, 10.22], [8.61, 11.63, 6.0], [15.2, 9.81, 3.52], [6.46, 5.18, 6.17], [11.16, 2.99, 3.09], [1.25, 4.23, 6.37]], "Te": [[5.63, 9.38, 7.56], [11.69, 6.53, 13.19], [11.96, 5.54, 2.18], [14.8, 7.42, 5.0], [0.03, 1.6, 14.75], [4.05, 13.97, 1.73], [14.03, 3.52, 11.3], [13.73, 13.03, 1.91], [3.07, 9.48, 4.56], [2.87, 13.5, 5.12], [5.44, 4.01, 12.76], [3.92, 1.14, 8.08], [5.39, 6.29, 2.99], [3.35, 6.05, 6.84], [1.73, 2.61, 12.79], [6.97, 12.37, 10.41], [2.2, 12.02, 1.23], [6.23, 4.61, 8.94], [9.82, 7.03, 3.25], [14.68, 9.79, 14.95], [11.97, 1.12, 1.02], [9.12, 6.34, 14.2], [2.18, 8.14, 0.38], [9.7, 14.26, 7.96], [12.89, 9.45, 1.73], [5.54, 2.13, 4.82], [9.8, 9.97, 8.42], [15.15, 0.21, 7.15], [0.15, 14.93, 2.94], [5.26, 13.33, 6.47], [13.35, 9.62, 10.9], [8.45, 7.3, 6.55], [14.36, 6.16, 8.51], [7.72, 1.39, 0.19], [14.97, 5.69, 14.87], [11.31, 2.86, 14.39], [7.08, 13.63, 4.3], [7.84, 13.68, 14.42], [3.58, 12.65, 9.53], [4.15, 5.97, 14.36], [6.86, 11.36, 2.17], [7.62, 9.13, 4.49], [0.79, 15.05, 10.7], [7.01, 8.42, 11.56], [3.72, 2.56, 1.02], [4.21, 8.34, 11.29], [10.6, 11.03, 4.0], [6.87, 9.27, 0.05], [8.2, 1.43, 4.86], [2.11, 3.04, 8.91], [1.08, 5.87, 3.31], [4.48, 15.28, 13.02], [12.57, 13.28, 8.63], [9.52, 8.34, 0.71], [9.22, 12.61, 1.42], [7.78, 3.93, 1.39], [10.45, 10.65, 13.41], [14.42, 11.47, 5.73], [11.89, 2.03, 8.49], [7.39, 0.54, 8.85], [9.08, 4.03, 5.66], [11.71, 14.94, 4.92], [1.49, 6.4, 11.16], [13.23, 13.54, 13.28], [9.09, 3.33, 11.64], [2.23, 2.36, 4.49], [4.66, 11.11, 13.8], [13.56, 3.22, 4.54], [13.03, 8.36, 7.53], [1.07, 11.08, 12.12], [10.18, 14.94, 11.92], [10.5, 5.85, 9.28], [1.46, 9.37, 8.42]]}}, "density": {"method": "The volume that VASP's r²SCAN+rVV10 gave after the learned potential's quench.", "known_error": "It was about 4% under the measured density in 32 chalcogenide glasses and films.", "g_per_cm3": 5.52}, "thermal_conductivity": {"method": "Calculated by the harmonic theory of Allen and Feldman, in r²SCAN+rVV10 without spin, by our plane-wave PAW DFT code. That relaxed the cell's atoms again at its volume, to 0.003 eV/Å, and found its force constants by perturbation theory, at 300 eV and Γ. They were interpolated to 4×4×4 wavevectors, with the long-ranged forces of the Born charges. A mode's diffusivity sums its couplings to the others by the heat flux, and we gave that sum's delta function a Gaussian's standard deviation of 0.26 meV, which is four spacings of the lower half of the modes. The modes have Bose–Einstein statistics, and the structure is frozen at every temperature. Anharmonicity, the long free paths of sound waves, any electrons' heat and a film's interfaces are left out.", "known_error": "It usually reads low, and it failed its check on changes. For about 35 chalcogenide glasses and films at room temperature, it gave a median of about 0.75 of the measured value, and 0.6 to 1.15 for eight in ten. Most bulk selenides read about 0.7, as did Ge₂Sb₂Te₅, the best-measured film, while one laboratory's films and two Te-rich glasses mostly read high. It followed the changes among bulk Ge–Ga–Se glasses, but among like tellurides it did worse than assuming none. Other temperatures are unchecked, and many such glasses soften or crystallise below 600 K.", "at_300_k_w_per_m_k": 0.123, "along_x_y_and_z_at_300_k_w_per_m_k": [0.126, 0.13, 0.112], "by_temperature_w_per_m_k": {"100 K": 0.117, "150 K": 0.12, "200 K": 0.122, "250 K": 0.122, "300 K": 0.123, "400 K": 0.123, "500 K": 0.123, "600 K": 0.123}}, "dielectric_response": {"method": "Perturbation theory in r²SCAN+rVV10 by our DFT code, on one shifted k-point, with the ions' part from the harmonic modes at Γ. One soft mode can dominate that part in a cell.", "known_error": "These weren't checked against measurements, and defect levels in a quenched cell's gap can inflate them. In 99 chalcogenide cells the electronic constant was a median 6% above that of a method in VASP, and the static one 9%. In this cell, the program warned that the k-points may be too few for this response.", "electronic_dielectric_constant": 16.1, "static_dielectric_constant": 34.2, "mean_born_charges_e": {"Ge": 2.08, "Sb": 3.19, "Te": -1.01}}, "notes_on_the_results": {"remarks": ["2 of the 6 melts showed Bragg peaks at first, and ended amorphous only when cooled again, faster.", "2 of the 6 melts ended with crystallites or stacked layers, and are left out."]}, "run_times": ["r²SCAN+rVV10 relaxation, perturbation theory with a field and Allen–Feldman sums in our DFT code (102 atoms): 3,692 s on 16 vCPUs (AMD EPYC)."]}